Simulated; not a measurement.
{"series": "Capture at the levels of W_Hf–v_O in Hf₀.₅Zr₀.₅O₂ in hafnia's polar orthorhombic form, with Hf and Zr in alternate (001) planes", "what_changes": "the charge", "about": "These values are gathered from the members' own records, and the series may have further members that aren't given here. A pair of members is compared in the methods that have both. The methods disagree on it if two put it in opposite orders, each by more than any stated margin, and it's otherwise too close to tell if one is within that margin. Signs are counted likewise. A percentage is null where the mean size is within the margin. Agreement between methods doesn't show that they're right.", "quantities": [{"quantity": "the level above the valence band, in eV", "methods_and_checks": ["DFT, in supercells of 120 to 224 sites, with the screened hybrid HSE06, r²SCAN with 1/ε∞ of exact exchange (DD-r²SCAN), the middle-range hybrid HISS and plain r²SCAN. Each has its own band edges and its own curves, along the line between the two charges' minima. A small v is a vacancy. HSE06's levels passed their lab check, missing 55 measured ones, mostly in Si, Ge and GaN, by 0.13 eV on average (10% of the gap), while HISS's and r²SCAN's failed it. HSE06's differences within a host missed by 0.14 eV, nearly their own mean size, its only three in oxides were about 0.4 eV too shallow, and no gate oxide or silicon nitride was checked."], "members": [{"member": "(+2/+1)", "note": "It lies on site 3 of O's 4 kinds (2 Hf and 2 Zr at a mean 2.19 Å in the crystal). Its own record has further notes.", "HSE06": 3.39, "DD-r²SCAN": 3.7, "HISS": 3.92, "r²SCAN": 2.69}, {"member": "(+1/0)", "note": "It lies on site 3 of O's 4 kinds (2 Hf and 2 Zr at a mean 2.19 Å in the crystal).", "HSE06": 3.78, "DD-r²SCAN": 4.07, "HISS": 4.32, "r²SCAN": 3.06}, {"member": "(-1/-2)", "note": "It lies on site 1 of O's 4 kinds (1 Hf and 2 Zr at a mean 2.11 Å in the crystal). -1 is never the stable charge. Its own record has further notes.", "HSE06": 4.51, "DD-r²SCAN": 4.99, "HISS": 5.3, "r²SCAN": 3.71}, {"member": "(-2/-3)", "note": "It lies on site 1 of O's 4 kinds (1 Hf and 2 Zr at a mean 2.11 Å in the crystal). Its own record has further notes.", "HSE06": 4.95, "DD-r²SCAN": 5.28, "HISS": 5.65, "r²SCAN": 4.08}], "agreement": {"margin": 0.03, "all methods": {"on_each_member's_sign": {"agree": 4, "disagree": 0}, "on_each_pair's_order": {"agree": 6, "disagree": 0}}, "DD-r²SCAN against HSE06": {"on_each_member's_sign": {"agree": 4, "disagree": 0}, "on_each_pair's_order": {"agree": 6, "disagree": 0}, "mean_difference": 0.353, "mean_absolute_difference_as_percent_of_the_mean_size": 8.5, "mean_absolute_difference_in_changes_between_members_as_percent_of_their_mean_size": 10.9}, "HISS against HSE06": {"on_each_member's_sign": {"agree": 4, "disagree": 0}, "on_each_pair's_order": {"agree": 6, "disagree": 0}, "mean_difference": 0.64, "mean_absolute_difference_as_percent_of_the_mean_size": 15.4, "mean_absolute_difference_in_changes_between_members_as_percent_of_their_mean_size": 17.4}, "r²SCAN against HSE06": {"on_each_member's_sign": {"agree": 4, "disagree": 0}, "on_each_pair's_order": {"agree": 6, "disagree": 0}, "mean_difference": -0.772, "mean_absolute_difference_as_percent_of_the_mean_size": 18.6, "mean_absolute_difference_in_changes_between_members_as_percent_of_their_mean_size": 10.9}}}, {"quantity": "the mean of the two charges' relaxation energies, in eV", "methods_and_checks": ["DFT, in supercells of 120 to 224 sites, with the screened hybrid HSE06, r²SCAN with 1/ε∞ of exact exchange (DD-r²SCAN), the middle-range hybrid HISS and plain r²SCAN. Each has its own band edges and its own curves, along the line between the two charges' minima. A small v is a vacancy. These missed their lab check: 20 in HSE06, mostly in GaN, were too large by 0.17 eV on average (53% of their mean), as an offset and not a factor, though changes within a host were good to 28%."], "members": [{"member": "(+2/+1)", "note": "It lies on site 3 of O's 4 kinds (2 Hf and 2 Zr at a mean 2.19 Å in the crystal). Its own record has further notes.", "HSE06": 0.85, "DD-r²SCAN": 0.88, "HISS": 0.94, "r²SCAN": 0.78}, {"member": "(+1/0)", "note": "It lies on site 3 of O's 4 kinds (2 Hf and 2 Zr at a mean 2.19 Å in the crystal).", "HSE06": 0.84, "DD-r²SCAN": 0.87, "HISS": 0.89, "r²SCAN": 0.79}, {"member": "(-1/-2)", "note": "It lies on site 1 of O's 4 kinds (1 Hf and 2 Zr at a mean 2.11 Å in the crystal). -1 is never the stable charge. Its own record has further notes.", "HSE06": 0.88, "DD-r²SCAN": 0.91, "HISS": 0.96, "r²SCAN": 0.8}, {"member": "(-2/-3)", "note": "It lies on site 1 of O's 4 kinds (1 Hf and 2 Zr at a mean 2.11 Å in the crystal). Its own record has further notes. HSE06's and r²SCAN's rest on an extended curve.", "HSE06": 1.1, "DD-r²SCAN": 1.13, "HISS": 1.16, "r²SCAN": 0.98}], "agreement": {"margin": 0.03, "all methods": {"on_each_member's_sign": {"agree": 4, "disagree": 0}, "on_each_pair's_order": {"disagree": 0}}, "DD-r²SCAN against HSE06": {"on_each_member's_sign": {"agree": 4, "disagree": 0}, "on_each_pair's_order": {"agree": 4, "disagree": 0}, "mean_difference": 0.03, "mean_absolute_difference_as_percent_of_the_mean_size": 3.3, "mean_absolute_difference_in_changes_between_members_as_percent_of_their_mean_size": 0.0}, "HISS against HSE06": {"on_each_member's_sign": {"agree": 4, "disagree": 0}, "on_each_pair's_order": {"agree": 4, "disagree": 0}, "mean_difference": 0.07, "mean_absolute_difference_as_percent_of_the_mean_size": 7.6, "mean_absolute_difference_in_changes_between_members_as_percent_of_their_mean_size": 17.3}, "r²SCAN against HSE06": {"on_each_member's_sign": {"agree": 4, "disagree": 0}, "on_each_pair's_order": {"disagree": 0}, "mean_difference": -0.08, "mean_absolute_difference_as_percent_of_the_mean_size": 8.7, "mean_absolute_difference_in_changes_between_members_as_percent_of_their_mean_size": 27.2}}}, {"quantity": "the classical barrier to capturing an electron, in eV, where the level is in the gap and the curves give one under 2.5", "methods_and_checks": ["DFT, in supercells of 120 to 224 sites, with the screened hybrid HSE06, r²SCAN with 1/ε∞ of exact exchange (DD-r²SCAN), the middle-range hybrid HISS and plain r²SCAN. Each has its own band edges and its own curves, along the line between the two charges' minima. A small v is a vacancy. These missed their lab check: half of 16 in HSE06 were 0.12 to 2.3 eV where the measured activation energy is under 0.09, so a high one doesn't show that the real capture is slow."], "members": [{"member": "(+2/+1)", "note": "It lies on site 3 of O's 4 kinds (2 Hf and 2 Zr at a mean 2.19 Å in the crystal). Its own record has further notes. r²SCAN's rests on an extended curve."}, {"member": "(+1/0)", "note": "It lies on site 3 of O's 4 kinds (2 Hf and 2 Zr at a mean 2.19 Å in the crystal)."}, {"member": "(-1/-2)", "note": "It lies on site 1 of O's 4 kinds (1 Hf and 2 Zr at a mean 2.11 Å in the crystal). -1 is never the stable charge. Its own record has further notes.", "HSE06": 0.02, "DD-r²SCAN": 0.06, "HISS": 0.02, "r²SCAN": 0.0}, {"member": "(-2/-3)", "note": "It lies on site 1 of O's 4 kinds (1 Hf and 2 Zr at a mean 2.11 Å in the crystal). Its own record has further notes. HSE06's, DD-r²SCAN's and HISS's rest on an extended curve.", "HSE06": 0.07, "DD-r²SCAN": 0.01, "HISS": 0.05}]}, {"quantity": "the classical barrier to capturing a hole, in eV, where the level is in the gap and the curves give one under 2.5", "methods_and_checks": ["DFT, in supercells of 120 to 224 sites, with the screened hybrid HSE06, r²SCAN with 1/ε∞ of exact exchange (DD-r²SCAN), the middle-range hybrid HISS and plain r²SCAN. Each has its own band edges and its own curves, along the line between the two charges' minima. A small v is a vacancy. These missed their lab check: half of 16 in HSE06 were 0.12 to 2.3 eV where the measured activation energy is under 0.09, so a high one doesn't show that the real capture is slow."], "members": [{"member": "(+2/+1)", "note": "It lies on site 3 of O's 4 kinds (2 Hf and 2 Zr at a mean 2.19 Å in the crystal). Its own record has further notes."}, {"member": "(+1/0)", "note": "It lies on site 3 of O's 4 kinds (2 Hf and 2 Zr at a mean 2.19 Å in the crystal). HSE06's is over 2.5."}, {"member": "(-1/-2)", "note": "It lies on site 1 of O's 4 kinds (1 Hf and 2 Zr at a mean 2.11 Å in the crystal). -1 is never the stable charge. Its own record has further notes. HSE06's is over 2.5."}, {"member": "(-2/-3)", "note": "It lies on site 1 of O's 4 kinds (1 Hf and 2 Zr at a mean 2.11 Å in the crystal). Its own record has further notes. HSE06's is over 2.5."}]}]}